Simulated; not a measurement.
{"formula": "C7H14BrNO", "space_group": "P-1", "property": "relaxed structure and formation energy", "method": {"name": "r²SCAN+rVV10", "program": "dft", "known_error": "On molecular and organic crystals with hydrogen in our tests, none with a Hubbard U, it put 14 formation energies 0.1 eV per atom below their measured enthalpies, and made volumes 5% too small, on average. Its competing phases and elements may have used any of our builds. Put on one zero, their energies agreed within 0.13 meV per atom in nine of ten, but about one magnetic run in fifty ended in another state."}, "notes": ["The hull is built from a list of measured and predicted phases of these elements, in the same method. Most of those were relaxed by a learned potential and then loosely by DFT, which in a few left the potential's cell as it was.", "The formation energy leaves out zero-point energy, which matters with so much hydrogen, and in our tests those of compounds rich in N–H bonds lay 0.06 to 0.19 eV per atom below their measured enthalpies.", "The cohesive energy is relative to free atoms, and not to free molecules.", "An organic compound can lie far above the hull and still keep, since its bonds change only over high barriers.", "The groups are judged by their atoms' distances, and leave out bonds to metals.", "A label such as C1 counts that element's sites, in the structure's order.", "The formation energy is relative to graphite, H₂ molecules, O₂ molecules, N₂ molecules and solid Br₂.", "Our list of phases has no other structure of this formula, so none was compared.", "In a crystal of molecules, the gap in r²SCAN+rVV10 was typically 35 to 45% narrower than by G₀W₀ in our tests."], "structure": {"cell": {"a": 7.273, "b": 7.72, "c": 8.375, "alpha": 67.62, "beta": 84.84, "gamma": 88.44}, "sites": [["C", "2i", 0.1623, 0.2636, 0.4588], ["C", "2i", 0.1889, 0.1025, 0.2504], ["C", "2i", 0.2161, 0.1303, 0.9433], ["C", "2i", 0.2209, 0.4487, 0.1494], ["C", "2i", 0.2344, 0.4285, 0.4914], ["C", "2i", 0.2912, 0.6042, 0.1962], ["C", "2i", 0.2927, 0.0985, 0.09], ["H", "2i", 0.0135, 0.2725, 0.4479], ["H", "2i", 0.0406, 0.1193, 0.2378], ["H", "2i", 0.0706, 0.1635, 0.9316], ["H", "2i", 0.0721, 0.4595, 0.1369], ["H", "2i", 0.1642, 0.4341, 0.6098], ["H", "2i", 0.1961, 0.1304, 0.5597], ["H", "2i", 0.2151, 0.9764, 0.3633], ["H", "2i", 0.2632, 0.7386, 0.095], ["H", "2i", 0.2953, 0.1202, 0.8311], ["H", "2i", 0.2924, 0.4508, 0.0288], ["H", "2i", 0.3833, 0.4125, 0.5066], ["H", "2i", 0.3958, 0.25, 0.3005], ["H", "2i", 0.4412, 0.591, 0.2057], ["H", "2i", 0.4392, 0.0678, 0.0985], ["O", "2i", 0.201, 0.6017, 0.3548], ["N", "2i", 0.2521, 0.2644, 0.2906], ["Br", "2i", 0.3077, 0.7666, 0.7107]], "relaxed_in": "r²SCAN+rVV10", "before_relaxation": {"source": "a measured one from the Crystallography Open Database", "space_group": "P-1", "cell": {"a": 7.412, "b": 7.973, "c": 8.795, "alpha": 66.43, "beta": 82.14, "gamma": 85.78}, "sites": [["C", "2i", 0.182, 0.2637, 0.4663], ["C", "2i", 0.2028, 0.1047, 0.2716], ["C", "2i", 0.2073, 0.1237, 0.9856], ["C", "2i", 0.2186, 0.4436, 0.1671], ["C", "2i", 0.2476, 0.4268, 0.4881], ["C", "2i", 0.2827, 0.5971, 0.2029], ["C", "2i", 0.2918, 0.1003, 0.1127], ["H", "2i", 0.0501, 0.2684, 0.4729], ["H", "2i", 0.0718, 0.1119, 0.2706], ["H", "2i", 0.082, 0.1449, 0.9911], ["H", "2i", 0.088, 0.4555, 0.1626], ["H", "2i", 0.1941, 0.426, 0.5955], ["H", "2i", 0.2179, 0.1515, 0.5548], ["H", "2i", 0.2321, 0.9921, 0.363], ["H", "2i", 0.2531, 0.7132, 0.1158], ["H", "2i", 0.2721, 0.1192, 0.8889], ["H", "2i", 0.2773, 0.4495, 0.0596], ["H", "2i", 0.3789, 0.4176, 0.4876], ["H", "2i", 0.3863, 0.2567, 0.2988], ["H", "2i", 0.4141, 0.5878, 0.2018], ["H", "2i", 0.4171, 0.0794, 0.1028], ["O", "2i", 0.2009, 0.5927, 0.3606], ["N", "2i", 0.263, 0.2655, 0.2998], ["Br", "2i", 0.2992, 0.7604, 0.7272]]}}, "values": {"formation_energy_eV_per_atom": -0.208, "energy_above_hull_meV_per_atom": 183, "cohesive_energy_eV_per_atom": 4.2, "band_gap_eV": 4.23, "gap_is_direct": false, "least_direct_gap_eV": 4.29, "density_g_per_cm3": 1.6, "volume_Å3_per_atom": 9.02, "magnetic_order": "none", "covalent_groups_of_non_metals_per_formula_unit": {"C7H14NO": 1}, "dimensions_of_bonding": 0, "is_polar": false, "nearest_neighbours_Å": {"H–N": 1.06, "C–H": 1.08, "C–O": 1.42, "H–Br": 2.15}, "neighbours": {"C1, C2 and C4": "2 H at 1.09 Å (109 to 110° apart), 1 N at 1.49 to 1.51 Å and 1 C at 1.49 to 1.52 Å (N–C–C 109 to 111°)", "C3": "2 H at 1.08 and 1.09 Å (117° apart) and 1 C at 1.33 Å", "C5 and C6": "2 H at 1.09 to 1.10 Å (109° apart), 1 O at 1.42 Å and 1 C at 1.51 to 1.52 Å (O–C–C 111 to 112°)", "C7": "1 H at 1.09 Å and 2 C at 1.33 and 1.49 Å (C–C–C 124°)", "H1, H2, H3, H4, H5, H6, H7, H8, H9, H10, H11, H13 and H14": "1 C at 1.08 to 1.10 Å", "H12": "1 N at 1.06 Å, facing 1 Br at 2.15 Å (N–H···Br 174°)", "O": "2 C at 1.42 Å (110° apart)", "N": "1 H at 1.06 Å and 3 C (1 at 1.49, 1 at 1.50 and 1 at 1.51 Å)", "Br": "1 H at 2.15 Å"}, "lowest_mixture_of_other_formulas": [{"formula": "CH4", "space_group": "I-43m", "share_of_atoms": 0.417, "formation_energy_eV_per_atom": -0.258, "structure_is_from": "the Materials Project"}, {"formula": "NH4Br", "space_group": "P-43m", "share_of_atoms": 0.25, "formation_energy_eV_per_atom": -0.6, "structure_is_from": "the Materials Project"}, {"formula": "C", "share_of_atoms": 0.208}, {"formula": "H2O", "space_group": "R-3", "share_of_atoms": 0.125, "formation_energy_eV_per_atom": -1.067, "structure_is_from": "the Materials Project"}], "energy_above_that_mixture_meV_per_atom": 183}, "measured": ["Measured at an unlisted temperature: a = 7.412 Å, b = 7.973 Å, c = 8.795 Å, α = 66.43°, β = 82.14° and γ = 85.78° (Han, Acta Crystallographica E, 2012; COD 2234338). The relaxed volume is 8.2% smaller. In the measured cell, the relaxed fractional coordinates put the farthest atom 0.51 Å from its measured place.", "Measured: volume 9.83 Å³/atom (293 K, diffraction)."], "notes_on_the_results": {"notes": ["DFT reaches this structure both by itself and after a learned potential has taken the relaxation's first steps. No distortion of lower symmetry was looked for, except any that an order of spins or orbitals brings, so the crystal may be unstable against one.", "Its volume ends 8% smaller than in the measured structure from which it began. The calculation leaves out thermal and zero-point expansion.", "The strongest bonds, judged by their lengths, form separate C₇H₁₄ON groups and single Br atoms, and the shortest contact between those is H–Br at 2.15 Å. Between atoms other than H it is N–Br at 3.20 Å.", "No moments survive from a start with parallel spins.", "The band gap is indirect, from the zone-boundary point k = (0.5, 0, 0) to the zone-boundary point k = (0, 0.5, 0). The least direct gap lies at a point near k = (0.48, 0.54, 0.44). Here k is in the reciprocal axes of the conventional cell."]}, "run_times": {"relaxation_and_ground_state": ["The learned potential PET-MAD, first guess at the structure, which DFT may not use (48 atoms): 23 s on 4 vCPUs (Intel Xeon).", "r²SCAN+rVV10 single point, 2 runs (48 atoms, 3×3×3 k-mesh, spin-polarised): 10 to 14 s each on 16 vCPUs (AMD EPYC).", "r²SCAN+rVV10 relaxation, 5 runs (48 atoms): from 8 s (24 k-points, 2 steps) to 28 s (3×3×3 k-mesh, 16 steps) on 16 vCPUs (AMD EPYC), summing to 96 s.", "r²SCAN+rVV10 single point with band energies, 3 runs (48 atoms, 24 k-points): from 7 s (bands at 15 k-points) to 18 s (bands at 106 k-points) on 16 vCPUs (AMD EPYC), summing to 38 s.", "Together these used 44 vCPU-minutes."]}}